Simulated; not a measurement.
{"material": "amorphous SiO₂/largely crystalline HfO₂ with an oxide layer of 75% Yb and 25% Ta", "family": "dipole layers between amorphous silica and largely crystalline hafnia", "design": {"dopant": "Yb", "codopant": "Ta", "share": 25}, "added_cations_1e14_per_cm2": {"Ta": 1.81, "Yb": 5.44}, "method": "Learned potentials made this structure. NEP89 quenched the two films, and PET-MAD relaxed them, and then, with every mass set to 25 u, melted the middle of the stack at 5000 K, held it at 3200 K for 4.5 ps, cooled it to 1400 K in 9 ps and then to 100 K, and relaxed it. r²SCAN in VASP at 420 eV (PAW, Γ point, dipole correction) then relaxed it for up to 12 steps, towards 0.12 eV/Å. Atoms tagged 0 stayed where the potentials put them, and those tagged 2 moved as one body. A threshold shift is the vacuum step of a blank, which is the same stack with a layer of HfO₂, less this stack's. The learned potential is poor for open 4f shells, so it melted Lu in place of Yb, and only the DFT relaxation tells the two apart. There Yb is trivalent, with its 4f electrons held in the core, so their levels are left out of the gap. Our DFT code has no PAW file of Eu, Gd or Yb with 4f in the core, so VASP calculated these cells. The undoped ones are our DFT code's.", "check_against_measurements": "This method missed its check: for six elements, differences between mean shifts were 0.32 V off, where 0.25 was allowed and predicting no change gives 0.44. That supports a large change's direction, and not its size. The other quantities are unchecked. No measured shift was compared for Yb.", "limits": "There is no silicon channel, gate metal or fixed charge, and the layer was put at the interface by hand. The potentials have no explicit long-range electrostatics. PET-MAD's energies favour large dipoles more than r²SCAN's do, so it probably exaggerates differences between layers. The slab's free faces can set its gap. The melt's height is fixed by an assumed volume for each oxide, which the added thickness mostly repeats.", "note": "This is one small glass. Its step scatters from glass to glass by 0.6 to 1.2 V, depending on the layer, so only the mean of many is a prediction. A state's shares are of its weight inside VASP's PAW spheres, and another division would give other shares.", "zero_of_the_shifts": "The blank only adds HfO₂ to HfO₂, which should shift nothing, yet its vacuum step lies 0.26 ± 0.05 V from that of the stack with no layer, for an unknown cause. So the zero of these shifts is unsure by about that much, and those from the blank were mostly more negative than the measured ones.", "threshold_shift_of_all_cells_V": {"mean": 0.003, "standard_error": 0.075, "cells": 128, "mean_from_the_stack_with_no_layer": 0.268}, "r2SCAN": {"vacuum_step_hafnia_less_silica_eV": -1.524, "slab_gap_eV": 3.535, "highest_filled_state_shares": {"Si": 0.0, "O": 0.86, "Hf": 0.01, "Ta": 0.0, "Yb": 0.12}, "lowest_empty_state_shares": {"Si": 0.0, "O": 0.25, "Hf": 0.75, "Ta": 0.0, "Yb": 0.0}, "threshold_shift_V": -0.002, "largest_force_left_eV_per_angstrom": 0.196, "dopants": {"Ta": {"effective_coordination_number": 5.52, "oxygen_bond_angstrom": 1.991, "share_of_its_oxygens_on_Si": 0.08, "share_of_its_oxygens_on_Hf": 0.83}, "Yb": {"effective_coordination_number": 5.17, "oxygen_bond_angstrom": 2.209, "share_of_its_oxygens_on_Si": 0.5, "share_of_its_oxygens_on_Hf": 0.5}}, "Si_O_Si_bridges": 43, "oxygens_on_one_Si": 10, "O_O_bonds": 0}, "structure_from_the_learned_potentials": {"cell_angstrom": [10.5, 10.5, 29.0], "elements": "Si Si O O Si O Si O Si Si O O O O O O Si O O Si O O Si O O O O O Si O O O O Si O O Si Si O O Si O Si Si O O Si Si O O O O O O Si O O O O O O O Si O O Si O Si Si O O Si O O O Hf Hf O Hf Hf O Hf Hf O O O O O O Hf O O O O O O O O O Hf Hf O O O Hf Hf O O O Hf O O O O Hf O Hf O O Hf Hf O Hf Hf Hf Hf O O O O O Hf O Hf O O O O O Hf O O O Hf Ta O O O O O O O O Yb O O O O Yb O Yb Yb O Yb Yb Ta", "tags": "1010111100011110001000011011000000011001111000111010100111000110000100011122122211121221221112212221211211121222212111221211212111222211212111221111111111111111111111", "positions_angstrom": [[9.901, 4.797, 11.002], [3.743, 7.962, 6.114], [9.571, 9.968, 12.687], [6.683, 7.696, 8.009], [9.91, 5.86, 13.686], [1.261, 7.865, 9.408], [4.273, 9.444, 13.44], [2.691, 5.606, 9.139], [7.82, 4.75, 7.167], [2.595, 2.684, 7.443], [5.491, 1.182, 6.28], [8.447, 4.417, 11.535], [4.495, 5.212, 13.063], [5.448, 2.998, 12.352], [6.199, 9.559, 10.002], [7.615, 5.301, 8.685], [2.109, 6.927, 8.423], [10.08, 1.79, 8.279], [6.223, 6.951, 10.415], [6.416, 6.373, 8.893], [4.412, 10.348, 8.242], [3.906, 3.559, 7.762], [4.159, 0.345, 6.706], [7.435, 8.626, 12.137], [4.924, 8.633, 12.174], [9.396, 4.462, 7.003], [6.936, 1.049, 12.557], [4.753, 1.035, 10.717], [6.806, 7.455, 6.397], [1.114, 6.364, 7.291], [6.284, 1.548, 8.777], [2.072, 2.208, 8.879], [2.573, 7.153, 5.262], [4.028, 4.717, 8.883], [5.128, 5.672, 8.23], [0.176, 3.607, 10.193], [10.145, 7.644, 9.433], [6.64, 1.864, 7.211], [7.368, 5.939, 6.141], [3.455, 2.243, 19.167], [10.432, 0.85, 12.313], [0.296, 5.016, 12.513], [9.07, 8.532, 12.069], [9.496, 8.738, 6.469], [3.752, 9.564, 5.814], [1.523, 3.654, 6.77], [5.392, 1.389, 12.161], [0.551, 2.162, 9.543], [4.505, 4.307, 10.367], [0.493, 5.216, 5.074], [9.946, 6.122, 10.011], [6.892, 3.44, 6.934], [9.676, 2.15, 12.915], [9.544, 8.254, 8.03], [1.056, 6.641, 5.699], [9.53, 7.156, 12.751], [9.493, 8.616, 10.532], [0.318, 1.049, 10.728], [3.296, 7.754, 7.678], [2.926, 1.389, 6.553], [8.011, 1.134, 6.814], [1.307, 0.842, 13.19], [4.206, 4.083, 11.969], [10.473, 7.84, 5.516], [5.292, 7.533, 5.781], [9.605, 1.288, 6.786], [10.063, 10.273, 6.404], [5.406, 0.348, 9.42], [0.107, 3.94, 6.066], [7.954, 8.522, 5.927], [10.096, 2.412, 5.677], [6.149, 8.407, 11.134], [10.48, 6.512, 15.106], [0.503, 2.327, 20.245], [1.94, 4.1, 22.109], [8.659, 0.599, 23.491], [6.415, 6.317, 17.817], [4.658, 7.605, 21.916], [3.412, 0.602, 23.501], [6.073, 2.351, 22.39], [1.104, 6.095, 20.352], [1.687, 9.002, 18.323], [1.765, 10.325, 14.998], [9.91, 4.104, 21.905], [8.506, 0.89, 18.591], [9.909, 0.602, 21.909], [4.708, 2.355, 23.867], [5.938, 9.639, 20.269], [4.658, 0.605, 21.913], [0.826, 5.852, 22.391], [0.91, 3.84, 17.602], [0.059, 7.759, 17.964], [10.481, 9.56, 15.579], [9.907, 7.603, 21.906], [1.939, 7.604, 22.111], [8.899, 9.285, 20.014], [9.957, 2.354, 23.865], [7.517, 9.352, 23.915], [7.516, 5.847, 23.92], [7.295, 9.463, 18.765], [6.073, 9.352, 22.393], [4.575, 3.246, 17.205], [5.202, 5.733, 19.668], [2.266, 2.352, 23.926], [9.623, 7.287, 19.697], [10.052, 0.477, 19.81], [8.235, 6.461, 16.75], [2.267, 9.352, 23.925], [0.579, 0.293, 18.053], [3.411, 7.602, 23.503], [7.188, 0.601, 22.099], [4.658, 4.109, 21.915], [1.938, 0.602, 22.113], [2.632, 3.658, 15.156], [0.826, 2.351, 22.394], [5.793, 0.614, 17.857], [4.436, 9.651, 16.802], [3.368, 0.737, 15.91], [9.958, 9.348, 23.865], [8.662, 7.598, 23.492], [6.746, 2.46, 16.807], [7.515, 2.349, 23.914], [4.676, 0.702, 19.722], [3.315, 6.456, 20.262], [0.825, 9.351, 22.394], [9.524, 0.815, 16.667], [7.189, 4.102, 22.1], [7.696, 7.351, 19.183], [5.778, 2.457, 20.15], [2.959, 4.657, 19.395], [7.185, 7.6, 22.107], [3.411, 4.101, 23.502], [9.957, 5.849, 23.862], [8.661, 4.099, 23.49], [3.006, 7.582, 18.865], [9.637, 5.266, 18.967], [4.708, 5.852, 23.877], [2.547, 8.915, 16.474], [2.265, 5.852, 23.922], [0.787, 4.202, 19.509], [7.706, 0.876, 15.63], [6.59, 4.178, 18.127], [4.71, 9.354, 23.871], [6.071, 5.849, 22.398], [9.327, 7.967, 16.045], [8.526, 9.336, 17.116], [8.751, 2.822, 16.829], [3.449, 10.105, 18.604], [0.905, 9.345, 20.249], [5.239, 9.294, 14.796], [8.21, 8.299, 14.665], [2.763, 9.101, 13.733], [5.125, 6.031, 16.421], [7.183, 10.045, 14.127], [4.455, 0.559, 13.185], [2.81, 3.322, 12.162], [6.392, 3.287, 15.078], [8.992, 4.689, 14.352], [9.596, 4.733, 16.752], [0.711, 1.594, 15.694], [2.472, 2.458, 16.917], [1.365, 3.074, 13.578], [5.847, 8.396, 17.634], [7.792, 3.223, 13.15], [4.594, 4.548, 15.093], [4.765, 3.759, 19.083]]}, "structure_after_r2SCAN": {"cell_angstrom": [10.5, 10.5, 29.0], "elements": "Si Si O O Si O Si O Si Si O O O O O O Si O O Si O O Si O O O O O Si O O O O Si O O Si Si O O Si O Si Si O O Si Si O O O O O O Si O O O O O O O Si O O Si O Si Si O O Si O O O Hf Hf O Hf Hf O Hf Hf O O O O O O Hf O O O O O O O O O Hf Hf O O O Hf Hf O O O Hf O O O O Hf O Hf O O Hf Hf O Hf Hf Hf Hf O O O O O Hf O Hf O O O O O Hf O O O Hf Ta O O O O O O O O Yb O O O O Yb O Yb Yb O Yb Yb Ta", "tags": "1010111100011110001000011011000000011001111000111010100111000110000100011122122211121221221112212221211211121222212111221211212111222211212111221111111111111111111111", "positions_angstrom": [[9.944, 4.864, 10.931], [3.743, 7.962, 6.114], [9.58, 10.088, 12.62], [6.683, 7.696, 8.009], [9.992, 5.994, 13.56], [1.285, 7.902, 9.398], [4.35, 9.394, 13.37], [2.694, 5.609, 9.144], [7.82, 4.75, 7.167], [2.595, 2.684, 7.443], [5.491, 1.182, 6.28], [8.495, 4.503, 11.495], [4.456, 5.338, 12.916], [5.396, 3.053, 12.386], [6.16, 9.561, 9.978], [7.615, 5.301, 8.685], [2.109, 6.927, 8.423], [10.08, 1.79, 8.279], [6.263, 6.937, 10.415], [6.416, 6.373, 8.893], [4.412, 10.348, 8.242], [3.906, 3.559, 7.762], [4.159, 0.345, 6.706], [7.42, 8.749, 12.068], [4.899, 8.53, 12.108], [9.396, 4.462, 7.003], [7.106, 1.263, 12.333], [4.745, 1.085, 10.697], [6.806, 7.455, 6.397], [1.114, 6.364, 7.291], [6.284, 1.548, 8.777], [2.072, 2.208, 8.879], [2.573, 7.153, 5.262], [4.028, 4.717, 8.883], [5.128, 5.672, 8.23], [0.188, 3.656, 10.133], [10.165, 7.701, 9.427], [6.64, 1.864, 7.211], [7.368, 5.939, 6.141], [3.531, 2.517, 18.922], [10.453, 0.948, 12.251], [0.371, 5.15, 12.391], [9.057, 8.652, 12.03], [9.496, 8.738, 6.469], [3.752, 9.564, 5.814], [1.523, 3.654, 6.77], [5.518, 1.484, 12.056], [0.553, 2.198, 9.514], [4.535, 4.269, 10.332], [0.493, 5.216, 5.074], [9.963, 6.171, 9.944], [6.892, 3.44, 6.934], [9.731, 2.258, 12.875], [9.544, 8.254, 8.03], [1.056, 6.641, 5.699], [9.505, 7.236, 12.636], [9.501, 8.693, 10.496], [0.287, 1.086, 10.668], [3.296, 7.754, 7.678], [2.926, 1.389, 6.553], [8.011, 1.134, 6.814], [1.371, 0.968, 13.048], [4.169, 4.123, 11.922], [10.473, 7.84, 5.516], [5.292, 7.533, 5.781], [9.605, 1.288, 6.786], [10.063, 10.273, 6.404], [5.391, 0.36, 9.411], [0.107, 3.94, 6.066], [7.954, 8.522, 5.927], [10.096, 2.412, 5.677], [6.148, 8.399, 11.093], [10.551, 6.708, 14.951], [0.588, 2.596, 19.971], [2.009, 4.387, 21.808], [8.729, 0.886, 23.19], [6.493, 6.58, 17.61], [4.728, 7.892, 21.614], [3.482, 0.888, 23.199], [6.143, 2.637, 22.089], [1.196, 6.384, 20.074], [1.738, 9.273, 18.097], [1.852, 10.518, 14.827], [9.98, 4.39, 21.603], [8.564, 1.166, 18.317], [9.979, 0.889, 21.607], [4.778, 2.641, 23.566], [6.012, 9.923, 20.007], [4.728, 0.892, 21.611], [0.896, 6.138, 22.089], [0.964, 4.042, 17.397], [0.114, 8.046, 17.724], [10.562, 9.774, 15.37], [9.977, 7.889, 21.604], [2.009, 7.89, 21.809], [8.987, 9.566, 19.732], [10.026, 2.64, 23.564], [7.586, 9.639, 23.613], [7.586, 6.134, 23.618], [7.366, 9.714, 18.52], [6.143, 9.638, 22.091], [4.681, 3.444, 16.966], [5.296, 6.014, 19.446], [2.336, 2.638, 23.625], [9.696, 7.565, 19.445], [10.11, 0.765, 19.524], [8.29, 6.694, 16.528], [2.337, 9.639, 23.624], [0.634, 0.55, 17.785], [3.481, 7.888, 23.201], [7.258, 0.888, 21.798], [4.728, 4.395, 21.614], [2.008, 0.888, 21.811], [2.668, 3.88, 15.034], [0.896, 2.638, 22.093], [5.852, 0.826, 17.623], [4.489, 9.826, 16.634], [3.469, 0.923, 15.699], [10.028, 9.634, 23.564], [8.732, 7.884, 23.19], [6.815, 2.69, 16.603], [7.585, 2.636, 23.612], [4.745, 0.968, 19.458], [3.39, 6.735, 19.997], [0.895, 9.637, 22.092], [9.562, 1.052, 16.403], [7.258, 4.388, 21.799], [7.786, 7.618, 18.951], [5.854, 2.715, 19.894], [3.045, 4.949, 19.111], [7.255, 7.886, 21.806], [3.481, 4.388, 23.2], [10.027, 6.135, 23.561], [8.731, 4.385, 23.188], [3.087, 7.874, 18.62], [9.735, 5.54, 18.736], [4.778, 6.139, 23.575], [2.608, 9.131, 16.278], [2.335, 6.139, 23.62], [0.876, 4.478, 19.27], [7.718, 1.124, 15.38], [6.678, 4.432, 17.914], [4.78, 9.64, 23.57], [6.141, 6.136, 22.097], [9.4, 8.204, 15.847], [8.577, 9.61, 16.874], [8.822, 3.037, 16.572], [3.48, 10.377, 18.404], [0.967, 9.631, 19.986], [5.256, 9.211, 14.749], [8.282, 8.567, 14.464], [2.795, 9.278, 13.563], [5.147, 6.26, 16.294], [7.113, 10.238, 13.943], [4.898, 0.455, 13.156], [2.769, 3.375, 12.096], [6.48, 3.576, 14.917], [9.156, 4.782, 14.259], [9.666, 4.951, 16.56], [0.804, 1.814, 15.477], [2.539, 2.649, 16.737], [1.328, 3.22, 13.54], [5.921, 8.62, 17.468], [7.856, 3.32, 13.097], [4.617, 4.777, 14.96], [4.856, 4.035, 18.839]]}, "run_times": ["melt and quench of 2 cells with the learned potential PET-MAD, 64 runs (166 atoms): 2,061 to 5,567 s each on 4 vCPUs (AMD EPYC, Intel Xeon).", "r²SCAN relaxation in VASP, 128 runs (166 atoms): 935 to 7,889 s each on 16 vCPUs (AMD EPYC, Intel Xeon).", "HSE06 single point in VASP, 4 runs (166 atoms): 1,552 to 1,945 s each on 16 vCPUs (AMD EPYC)."]}